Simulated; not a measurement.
{"formula": "YbFe4P12", "space_group": "Im-3", "property": "magnetic ground state among collinear orders", "method": {"name": "r²SCAN", "program": "dft", "known_error": "On compounds of Ce, Yb and the actinides in our tests, it told rightly whether a magnet has a net moment or is an antiferromagnet in 29 of 41, and gave moments to 30 of 43 that have no magnetic order."}, "notes": ["The moments are spins alone, and a site's is that within a sphere whose radius is about 0.4 of its atom's shortest bond.", "The values with spin–orbit coupling rest on a further run, with no atom moved and the spins started along c. All the others leave it out.", "Moments that are too large can reverse the polarisation's sign, as they do in iron.", "r²SCAN binds trivalent Yb too weakly, by about 0.6 eV for each Yb atom beyond its usual error, and divalent YbCl₂ by 0.4, in our tests against measurement. It also puts Yb's filled 4f levels too high, which narrows the gap of a compound of divalent Yb or closes it. r²SCAN puts the magnetic metals Cr, Fe and Co too low in energy beside many of their compounds, so one that has been made can seem unstable, most of all where that element is among its competing phases.", "In our tests r²SCAN made most magnetic metals' net moments too large, a few by over half. A weak moment can be several times too large, and even a large one may not be real."], "caution": "Some of these results are doubtful; see the notes after them.", "structure": {"cell": {"a": 7.761}, "sites": [["Yb", "2a", 0, 0, 0], ["Fe", "8c", 0.25, 0.25, 0.25], ["P", "24g", 0, 0.149, 0.3518]], "relaxed_in": "r²SCAN", "starting_structure": "a calculated one from the Materials Project"}, "values": {"magnetic_order": "ferromagnetic", "kind_of_order_is_decided_in_this_method": true, "net_moment_μB_per_formula_unit": 1.62, "magnetisation_T": 0.081, "site_moments_μB": {"Yb": 0.32, "Fe": 0.35}, "spin_polarisation_at_fermi_level_percent": -73, "with_spin_orbit": {"sizes_of_spin_moments_μB": {"Yb": 0.29, "Fe": 0.34}, "net_spin_moment_μB_per_formula_unit": 1.56}, "without_it_on_the_same_k_points": {"sizes_of_spin_moments_μB": {"Yb": 0.33, "Fe": 0.36}, "net_spin_moment_μB_per_formula_unit": 1.68}, "list_of_orders": [{"order": "parallel spins", "energy_meV_per_magnetic_atom": 0}, {"order": "spins opposed in none of the Fe–Fe pairs at 3.88 Å, half at 5.49 Å and half of the Yb–Yb pairs at 6.72 Å (0.3 μB on only half of the Fe)", "energy_meV_per_magnetic_atom": 10.1}, {"order": "spins opposed in all of the Fe–Fe pairs at 3.88 Å, none at 5.49 Å and all of the Yb–Yb pairs at 6.72 Å (0.2 μB on Fe)", "energy_meV_per_magnetic_atom": 11.0}]}, "ground_state": {"method": "r²SCAN", "program": "dft", "energy_above_hull_meV_per_atom": 3}, "notes_on_the_results": {"notes": ["By their coarse meshes of k-points, the list's energies can be several meV off.", "The polarisation is averaged over about 0.1 eV, and is negative since it favours the minority spin.", "DFT often gives a metal weak moments that the real one lacks, so this one's may not be real.", "This is the lowest state found from 12 collinear starts. The list's distances and energies, per Yb or Fe atom, are from rougher runs with fewer k-points, on the structure relaxed from parallel spins. The list leaves out further states, from +13.0 up."]}}